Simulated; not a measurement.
{"formula": "Zr4GaAsN2", "space_group": "P-6m2", "property": "relaxed structure and formation energy", "method": {"name": "r²SCAN", "program": "dft", "known_error": "On compounds other than oxides and halides in our tests, it missed measured formation enthalpies by 0.06 eV per atom and volumes by 1.6% on average. Its competing phases and elements may have used any of our builds. Put on one zero, their energies agreed within 0.13 meV per atom in nine of ten, but about one magnetic run in fifty ended in another state."}, "notes": ["A learned potential took the relaxation's first steps, and DFT finished it. No distortion of lower symmetry was looked for, except any that an order of spins or orbitals brings, so the crystal may be unstable against one.", "The hull is built from a list of measured and predicted phases of these elements, in the same method. Most of those were relaxed by a learned potential and then loosely by DFT, which in a few left the potential's cell as it was.", "In our tests the cohesive energies of 22 transition metals missed by 0.4 eV per atom on average, and a compound carries its elements' errors in proportion.", "The states at the Fermi level are averaged over about 0.1 eV.", "A label such as Zr1 counts that element's sites, in the structure's order.", "Our list of phases has no other structure of this formula, so none was compared."], "structure": {"cell": {"a": 3.36, "c": 13.105}, "sites": [["Zr", "2g", 0, 0, 0.3554], ["Zr", "2h", "1/3", "2/3", 0.1672], ["Ga", "1a", 0, 0, 0], ["As", "1d", "1/3", "2/3", 0.5], ["N", "2i", "2/3", "1/3", 0.2594]], "relaxed_in": "r²SCAN", "before_relaxation": {"source": "a calculated one from the Open Quantum Materials Database", "space_group": "P-6m2", "cell": {"a": 3.359, "c": 13.211}, "sites": [["Zr", "2g", 0, 0, 0.3548], ["Zr", "2h", "1/3", "2/3", 0.1669], ["Ga", "1a", 0, 0, 0], ["As", "1d", "1/3", "2/3", 0.5], ["N", "2i", "2/3", "1/3", 0.2582]]}}, "values": {"formation_energy_eV_per_atom": -1.379, "energy_above_hull_meV_per_atom": 112, "cohesive_energy_eV_per_atom": 6.13, "band_gap_eV": 0.0, "states_at_fermi_level_per_eV_per_atom": 0.36, "unenhanced_sommerfeld_coefficient_mJ_per_K2_per_mol_of_atoms": 0.84, "density_g_per_cm3": 6.97, "volume_Å3_per_atom": 16.02, "magnetic_order": "none", "dimensions_of_bonding": 3, "is_polar": false, "nearest_neighbours_Å": {"Zr–N": 2.28, "Zr–As": 2.71, "Zr–Ga": 2.93}, "neighbours": {"Zr1": "3 N at 2.31 Å, 3 As at 2.71 Å and 10 Zr (3 at 3.14, 6 at 3.36 and 1 at 3.79 Å) [ZrN₃As₃ octahedron, angles 77 to 95°]", "Zr2": "3 N at 2.28 Å, 3 Ga at 2.93 Å and 9 Zr (3 at 3.14 and 6 at 3.36 Å)", "Ga": "6 Zr at 2.93 Å", "As": "6 Zr at 2.71 Å", "N": "6 Zr (3 at 2.28 and 3 at 2.31 Å)"}, "shortest_distances_of_other_pairs_Å": {"Ga–Ga": 3.36}, "lowest_mixture_of_other_formulas": [{"formula": "ZrN", "space_group": "P6_3/mmc", "share_of_atoms": 0.5, "formation_energy_eV_per_atom": -1.953, "structure_is_from": "our own calculations"}, {"formula": "ZrAs", "space_group": "P6_3/mmc", "share_of_atoms": 0.25, "formation_energy_eV_per_atom": -1.332, "structure_is_from": "the Materials Project"}, {"formula": "ZrGa", "space_group": "I4_1/amd", "share_of_atoms": 0.25, "formation_energy_eV_per_atom": -0.724, "structure_is_from": "the Materials Project"}], "energy_above_that_mixture_meV_per_atom": 112}, "notes_on_the_results": {"notes": ["Through its 3 As and 3 N, Zr1 shares a face with 1 Zr, edges with 9 Zr, and corners with 9 Zr (Zr–N/As–Zr 138 to 179°). Through its 3 N, Zr2 shares edges with 3 Zr, and corners with 9 Zr (Zr–N–Zr 95 to 179°). That count leaves out Ga.", "The formation energy is relative to ω-Zr (lower in r²SCAN than its usual form), α-Ga, black As (not its usual form) and N₂ molecules.", "The ZrN in the mixture lies 16 meV per atom below a measured form, which is in space group Fm-3m (COD 1538058).", "No lower state came from starting with parallel spins."]}, "run_times": {"relaxation_and_ground_state": ["The learned potential PET-MAD, first guess at the structure, which DFT may not use (8 atoms): 14 s on 4 vCPUs (AMD EPYC).", "r²SCAN single point, 5 runs (8 atoms): from 9 s (363 k-points, light settings) to 22 s (900 k-points) on 4 vCPUs (AMD EPYC), summing to 72 s.", "r²SCAN relaxation (8 atoms, 363 k-points, 6 steps): 23 s on 4 vCPUs (AMD EPYC).", "r²SCAN relaxation (8 atoms, 900 k-points, 4 steps): 14 s on 16 vCPUs (AMD EPYC).", "r²SCAN single point with band energies (8 atoms, 432 k-points, bands at 148 k-points): 27 s on 4 vCPUs (AMD EPYC).", "Together these used 13 vCPU-minutes."]}}